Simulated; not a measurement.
{"formula": "Zn2SnSe4", "space_group": "I-4", "property": "large polarons", "method": {"name": "r²SCAN+rVV10, by Fröhlich's model and Feynman's solution of it, from the band masses, the Born charges and the vibrations at Γ, with the response to a field in r²SCAN", "program": "dft", "known_error": "In our tests on six simple semiconductors and halides, the electrons' coupling lay within 20% of the value that follows from measurements in five (listed by Devreese, arXiv:cond-mat/0004497) and was half of it in CuCl (whose measured phonon we took from memory), and holes, edges of d or f bands and compounds of Pb, Bi or Po weren't tested."}, "notes": ["Spin–orbit coupling is left out. Where an edge is made of the levels of Sn or Se, other than s levels, it can change that carrier's mass severalfold, and the other values change with the mass.", "Masses are in electron masses, at the polar phonons' energy from each band edge, and α is the Fröhlich coupling. The model leaves out short-range forces, which can trap a carrier whatever its α.", "The remaining notes are on the crystal's structure and ground state.", "The gap in r²SCAN+rVV10 is typically 20 to 30% too narrow, by our tests.", "With spin–orbit coupling a gap in r²SCAN+rVV10 is usually too narrow, so it needn't be nearer the real one than the gap without."], "caution": "Some of these results are doubtful; see the notes after them.", "structure": {"cell": {"a": 5.586, "c": 11.244}, "sites": [["Zn", "2a", 0, 0, 0], ["Zn", "2c", 0, 0.5, 0.25], ["Sn", "2b", 0, 0, 0.5], ["Se", "8g", 0.2277, 0.2586, 0.8634]], "relaxed_in": "r²SCAN+rVV10", "starting_structure": "a calculated one from the Alexandria database"}, "values": {"electron_frohlich_coupling": 0.383, "electron_polaron_binding_meV": 9.8, "electron_polaron_mass_m_e": 0.16, "hole_frohlich_coupling": 0.734, "hole_polaron_binding_meV": 19, "hole_polaron_mass_m_e": 0.59, "mean_longitudinal_polar_phonon_meV": 25}, "ground_state": {"method": "r²SCAN+rVV10", "program": "dft", "energy_above_hull_meV_per_atom": 27, "magnetic_order": "none"}, "notes_on_the_results": {"notes": ["ε∞ is 7.25 and ε₀ is 10.4, and 1/ε∞ − 1/ε₀, as a mean over directions, is 0.0418. The longitudinal polar modes that screen most lie between 13 and 32 meV.", "Electrons, at Γ: the conductivity mass is 0.15, and α uses ⟨√m⟩² = 0.15. Summed over the polar modes, α is 0.38, and with a mean phonon of 25 meV the length √(ħ/2mω) is 31.4 Å. The polaron is bound by 9.8 meV, and its mass is 0.16.", "Holes, at Γ: the conductivity mass is 0.51, and α uses ⟨√m⟩² = 0.56, over 2 bands. Summed over the polar modes, α is 0.73, and with a mean phonon of 25 meV the length √(ħ/2mω) is 16.3 Å. The polaron is bound by 18.9 meV, and its mass is 0.59. By direction and band, the masses run from about 0.12 to 3.3 or more, so one mass stands for them only roughly.", "With so narrow a calculated gap, ε∞ and a light band's mass can be far off, and the polarons' values with them."]}, "run_times": {"this_property": ["r²SCAN+rVV10 finite-difference Γ-point phonons with their ground state (7 atoms, 128 k-points): 71 s on 16 vCPUs (Intel Xeon).", "r²SCAN DFPT permittivity and Born charges with their ground state (7 atoms, 128 k-points, further k-points of its own for the field's response): 29 s on 16 vCPUs (AMD EPYC).", "r²SCAN+rVV10 single point with band energies (7 atoms, 4×4×4 k-mesh, bands at 49 k-points): 19 s on 4 vCPUs (Intel Xeon).", "Together these used 28 vCPU-minutes."]}}